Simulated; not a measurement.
{"formula": "LiHgPaCl6", "space_group": "P-31c", "property": "band gap", "method": {"name": "HSE06, without phonons or spin–orbit coupling, but for the values that name the coupling", "program": "dft", "known_error": "In our three tests on gaps that end in an empty f level, HSE06 without spin–orbit coupling lay 0 to 1.1 eV above the measured optical gap."}, "notes": ["HSE06's band edges were sought on its k-mesh, at points where the ground state's bands lie at or near their edges, and where its own levels pointed to a narrower gap. So a place that symmetry doesn't fix is usually taken from those bands, and is only rough.", "The change that spin–orbit coupling makes to the gap is from HSE06 made self-consistent with it.", "Coordinates of k are in the reciprocal axes of the conventional cell.", "The remaining notes are on the crystal's structure and ground state.", "Few compounds of Pa have been made, so a missing competing phase is likelier than usual."], "caution": "The crystal's structure or ground state is in some doubt; see the notes after the results.", "structure": {"cell": {"a": 6.471, "c": 16.758}, "sites": [["Li", "2c", "1/3", "2/3", 0.25], ["Hg", "2b", 0, 0, 0], ["Pa", "2d", "2/3", "1/3", 0.25], ["Cl", "12i", 0.0001, 0.3516, 0.663]], "relaxed_in": "r²SCAN+rVV10", "starting_structure": "a calculated one from the Alexandria database"}, "values": {"band_gap_eV": 2.02, "gap_type": "direct", "valence_top_at": "near k = (0.33, 0.33, 0.33)", "conduction_bottom_at": "near k = (0.33, 0.33, 0.33)", "least_direct_gap_eV": 2.02, "band_gap_with_spin_orbit_eV": 1.86, "least_direct_gap_with_spin_orbit_eV": 1.86}, "ground_state": {"method": "r²SCAN+rVV10", "program": "dft", "energy_above_hull_meV_per_atom": 72, "band_gap_eV": 1.15, "band_gap_with_spin_orbit_eV": 1.02, "magnetic_order": "none"}, "notes_on_the_results": {"notes": ["The conduction bands are as low at M, to within 0.01 eV.", "The remaining notes are on the crystal's structure and ground state.", "The crystal's strongest bonds, judged by their lengths, formed layers before its relaxation, and now form a three-dimensional network."]}, "run_times": {"this_property": ["HSE06 single point with band energies (18 atoms, 48 k-points, bands at 2 k-points): 3.0 min on 32 vCPUs (Intel Xeon).", "HSE06 single point with band energies (18 atoms, 9 k-points, bands at 2 k-points): 62 s on 16 vCPUs (Intel Xeon).", "HSE06+SOC single point with band energies (18 atoms, 9 k-points, bands at 2 k-points): 3.7 min on 32 vCPUs (AMD EPYC).", "Together these used 3.8 vCPU-hours."]}}